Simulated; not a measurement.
{"formula": "La4RuIn2", "space_group": "P2_1/m", "property": "Bader charges", "method": {"name": "r²SCAN, with Bader's analysis of the density", "program": "our DFT code", "known_error": "In our tests on over 100 crystals, our DFT code's and VASP's mean charges of an element differed by 0.01 e in the median, and by about 0.3 e at most, in perchlorates, where our DFT code's match a calculation with all the electrons."}, "notes": ["Sites are numbered by element in the order of the structure's list, and are given only where an element's atoms differ by 0.05 e or more.", "A Bader charge is not an oxidation state: in a salt it's usually smaller, and in an alloy it also counts how the atoms share the space.", "Our own script averages the atoms' charges, and gives any maximum of the density on a bond between two like atoms of a non-metal or metalloid to those atoms.", "Electrons between the atoms, as in an electride, count as an atom's unless the density has a maximum there."], "structure": {"cell": {"a": 7.536, "b": 7.192, "c": 8.637, "beta": 112.62}, "sites": [["La", "2e", 0.1843, 0.25, 0.3347], ["La", "2e", 0.7934, 0.25, 0.9156], ["La", "4f", 0.368, 0.5173, 0.698], ["Ru", "2e", 0.5992, 0.25, 0.6103], ["In", "2e", 0.2736, 0.25, 0.985], ["In", "2e", 0.9764, 0.25, 0.6203]], "relaxed_in": "r²SCAN", "starting_structure": "a calculated one from the Alexandria database"}, "values": {"mean_charges_e": {"La": 1.04, "Ru": -1.63, "In": -1.26}, "charges_of_unlike_sites_e": {"La1": 1.1, "La2": 1.0, "La3": 1.03, "In1": -1.57, "In2": -0.95}, "mean_basin_volumes_Å3": {"La": 27.8, "Ru": 28.0, "In": 38.4}}, "ground_state": {"method": "r²SCAN", "program": "our DFT code", "energy_above_hull_meV_per_atom": 76, "magnetic_order": "none"}, "run_times": {"this_property": ["Our DFT code, r²SCAN single point with Bader charges (14 atoms, 252 k-points): 44 s on 16 vCPUs (Intel Xeon)."]}}